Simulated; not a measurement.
{"series": "Capture at the (-1/-2) level of W_Hf in Hf₀.₅Zr₀.₅O₂ in hafnia's polar orthorhombic form, with Hf and Zr in alternate (001) planes, alone and with a neighbouring defect", "what_changes": "the neighbour", "about": "These values are gathered from the members' own records, and the series may have further members that aren't given here. A pair of members is compared in the methods that have both. The methods disagree on it if two put it in opposite orders, each by more than any stated margin, and it's otherwise too close to tell if one is within that margin. Signs are counted likewise. A percentage is null where the mean size is within the margin. Agreement between methods doesn't show that they're right.", "quantities": [{"quantity": "the level above the valence band, in eV", "methods_and_checks": ["DFT, in supercells of 120 to 224 sites, with the screened hybrid HSE06, r²SCAN with 1/ε∞ of exact exchange (DD-r²SCAN), the middle-range hybrid HISS and plain r²SCAN. Each has its own band edges and its own curves, along the line between the two charges' minima. A small v is a vacancy. HSE06's levels passed their lab check, missing 55 measured ones, mostly in Si, Ge and GaN, by 0.13 eV on average (10% of the gap), while HISS's and r²SCAN's failed it. HSE06's differences within a host missed by 0.14 eV, nearly their own mean size, its only three in oxides were about 0.4 eV too shallow, and no gate oxide or silicon nitride was checked."], "members": [{"member": "W_Hf", "note": "-2 is never the stable charge.", "HSE06": 5.06, "DD-r²SCAN": 5.52, "HISS": 5.93, "r²SCAN": 4.16}, {"member": "W_Hf–v_Hf", "note": "-1 is never the stable charge. Its own record has further notes.", "HSE06": 1.46, "DD-r²SCAN": 1.91, "HISS": 2.09, "r²SCAN": 0.73}, {"member": "W_Hf–v_O", "note": "It lies on site 1 of O's 4 kinds (1 Hf and 2 Zr at a mean 2.11 Å in the crystal). -1 is never the stable charge. Its own record has further notes.", "HSE06": 4.51, "DD-r²SCAN": 4.99, "HISS": 5.3, "r²SCAN": 3.71}, {"member": "N_O–W_Hf", "note": "It lies on site 3 of O's 4 kinds (2 Hf and 2 Zr at a mean 2.19 Å in the crystal). -2 is never the stable charge. Its own record has further notes.", "HSE06": 5.09, "DD-r²SCAN": 5.44, "HISS": 5.75, "r²SCAN": 4.35}, {"member": "W_Hf–O_i", "HSE06": 3.98, "DD-r²SCAN": 4.27, "HISS": 4.45, "r²SCAN": 3.32}, {"member": "F_O–W_Hf", "note": "It lies on site 2 of O's 4 kinds (2 Hf and 1 Zr at a mean 2.11 Å in the crystal). Its own record has further notes.", "HSE06": 4.92, "DD-r²SCAN": 5.39, "HISS": 5.79, "r²SCAN": 4.03}, {"member": "Mg_Hf–W_Hf", "HSE06": 3.87, "DD-r²SCAN": 4.12, "HISS": 4.32, "r²SCAN": 3.18}, {"member": "Si_Hf–W_Hf", "note": "-2 is never the stable charge.", "HSE06": 5.11, "DD-r²SCAN": 5.58, "HISS": 5.98, "r²SCAN": 4.19}, {"member": "Sc_Hf–W_Hf", "note": "Its own record has further notes.", "HSE06": 4.82, "DD-r²SCAN": 5.16, "HISS": 5.45, "r²SCAN": 4.09}, {"member": "Ga_Hf–W_Hf", "note": "Its own record has further notes.", "HSE06": 4.82, "DD-r²SCAN": 5.16, "HISS": 5.46, "r²SCAN": 4.1}, {"member": "W_Hf–Y_Hf", "note": "Its own record has further notes.", "HSE06": 4.83, "DD-r²SCAN": 5.17, "HISS": 5.46, "r²SCAN": 4.11}, {"member": "La_Hf–W_Hf", "note": "Its own record has further notes.", "HSE06": 4.75, "DD-r²SCAN": 5.08, "HISS": 5.38, "r²SCAN": 4.03}, {"member": "La_Zr–W_Hf", "HSE06": 4.87, "DD-r²SCAN": 5.21, "HISS": 5.52, "r²SCAN": 4.13}], "agreement": {"margin": 0.03, "all methods": {"on_each_member's_sign": {"agree": 13, "disagree": 0}, "on_each_pair's_order": {"agree": 63, "disagree": 7, "too_close_to_tell": 8}}, "DD-r²SCAN against HSE06": {"on_each_member's_sign": {"agree": 13, "disagree": 0}, "on_each_pair's_order": {"agree": 73, "disagree": 0, "too_close_to_tell": 5}, "mean_difference": 0.378, "mean_absolute_difference_as_percent_of_the_mean_size": 8.5, "mean_absolute_difference_in_changes_between_members_as_percent_of_their_mean_size": 10.1}, "HISS against HSE06": {"on_each_member's_sign": {"agree": 13, "disagree": 0}, "on_each_pair's_order": {"agree": 72, "disagree": 1, "too_close_to_tell": 5}, "mean_difference": 0.676, "mean_absolute_difference_as_percent_of_the_mean_size": 15.1, "mean_absolute_difference_in_changes_between_members_as_percent_of_their_mean_size": 17.9}, "r²SCAN against HSE06": {"on_each_member's_sign": {"agree": 13, "disagree": 0}, "on_each_pair's_order": {"agree": 64, "disagree": 4, "too_close_to_tell": 10}, "mean_difference": -0.766, "mean_absolute_difference_as_percent_of_the_mean_size": 17.1, "mean_absolute_difference_in_changes_between_members_as_percent_of_their_mean_size": 10.6}}}, {"quantity": "the mean of the two charges' relaxation energies, in eV", "methods_and_checks": ["DFT, in supercells of 120 to 224 sites, with the screened hybrid HSE06, r²SCAN with 1/ε∞ of exact exchange (DD-r²SCAN), the middle-range hybrid HISS and plain r²SCAN. Each has its own band edges and its own curves, along the line between the two charges' minima. A small v is a vacancy. These missed their lab check: 20 in HSE06, mostly in GaN, were too large by 0.17 eV on average (53% of their mean), as an offset and not a factor, though changes within a host were good to 28%."], "members": [{"member": "W_Hf", "note": "-2 is never the stable charge. HSE06's, DD-r²SCAN's, HISS's and r²SCAN's rest on an extended curve.", "HSE06": 1.12, "DD-r²SCAN": 1.16, "HISS": 1.18, "r²SCAN": 1.1}, {"member": "W_Hf–v_Hf", "note": "-1 is never the stable charge. Its own record has further notes. r²SCAN's rests on an extended curve.", "HSE06": 1.52, "DD-r²SCAN": 1.63, "HISS": 1.75, "r²SCAN": 1.4}, {"member": "W_Hf–v_O", "note": "It lies on site 1 of O's 4 kinds (1 Hf and 2 Zr at a mean 2.11 Å in the crystal). -1 is never the stable charge. Its own record has further notes.", "HSE06": 0.88, "DD-r²SCAN": 0.91, "r²SCAN": 0.8}, {"member": "N_O–W_Hf", "note": "It lies on site 3 of O's 4 kinds (2 Hf and 2 Zr at a mean 2.19 Å in the crystal). -2 is never the stable charge. Its own record has further notes. HSE06's, DD-r²SCAN's, HISS's and r²SCAN's rest on an extended curve.", "HSE06": 1.19, "DD-r²SCAN": 1.27, "HISS": 1.36, "r²SCAN": 1.04}, {"member": "W_Hf–O_i", "HSE06": 1.11, "DD-r²SCAN": 1.15, "HISS": 1.19, "r²SCAN": 1.0}, {"member": "F_O–W_Hf", "note": "It lies on site 2 of O's 4 kinds (2 Hf and 1 Zr at a mean 2.11 Å in the crystal). Its own record has further notes. HSE06's, DD-r²SCAN's, HISS's and r²SCAN's rest on an extended curve.", "HSE06": 1.47, "DD-r²SCAN": 1.52, "HISS": 1.61, "r²SCAN": 1.32}, {"member": "Mg_Hf–W_Hf", "HSE06": 0.93, "DD-r²SCAN": 0.97, "HISS": 1.02, "r²SCAN": 0.84}, {"member": "Si_Hf–W_Hf", "note": "-2 is never the stable charge. HSE06's, DD-r²SCAN's, HISS's and r²SCAN's rest on an extended curve.", "HSE06": 1.1, "DD-r²SCAN": 1.15, "HISS": 1.18, "r²SCAN": 1.05}, {"member": "Sc_Hf–W_Hf", "note": "Its own record has further notes. HSE06's, DD-r²SCAN's and r²SCAN's rest on an extended curve.", "HSE06": 1.32, "HISS": 1.44, "r²SCAN": 1.2}, {"member": "Ga_Hf–W_Hf", "note": "Its own record has further notes. HSE06's, DD-r²SCAN's, HISS's and r²SCAN's rest on an extended curve.", "HSE06": 1.32, "HISS": 1.46, "r²SCAN": 1.19}, {"member": "W_Hf–Y_Hf", "note": "Its own record has further notes. HSE06's, DD-r²SCAN's and r²SCAN's rest on an extended curve.", "HSE06": 1.32, "DD-r²SCAN": 1.38, "HISS": 1.43, "r²SCAN": 1.19}, {"member": "La_Hf–W_Hf", "note": "Its own record has further notes. HSE06's and r²SCAN's rest on an extended curve.", "HSE06": 1.33, "DD-r²SCAN": 1.36, "HISS": 1.44, "r²SCAN": 1.2}, {"member": "La_Zr–W_Hf", "note": "HSE06's, DD-r²SCAN's, HISS's and r²SCAN's rest on an extended curve.", "HSE06": 1.3, "DD-r²SCAN": 1.38, "HISS": 1.45, "r²SCAN": 1.18}]}, {"quantity": "the classical barrier to capturing an electron, in eV, where the level is in the gap and the curves give one under 2.5", "methods_and_checks": ["DFT, in supercells of 120 to 224 sites, with the screened hybrid HSE06, r²SCAN with 1/ε∞ of exact exchange (DD-r²SCAN), the middle-range hybrid HISS and plain r²SCAN. Each has its own band edges and its own curves, along the line between the two charges' minima. A small v is a vacancy. These missed their lab check: half of 16 in HSE06 were 0.12 to 2.3 eV where the measured activation energy is under 0.09, so a high one doesn't show that the real capture is slow."], "members": [{"member": "W_Hf", "note": "-2 is never the stable charge. HSE06's, DD-r²SCAN's, HISS's and r²SCAN's rest on an extended curve.", "HSE06": 0.06, "DD-r²SCAN": 0.02, "HISS": 0.07}, {"member": "W_Hf–v_Hf", "note": "-1 is never the stable charge. Its own record has further notes."}, {"member": "W_Hf–v_O", "note": "It lies on site 1 of O's 4 kinds (1 Hf and 2 Zr at a mean 2.11 Å in the crystal). -1 is never the stable charge. Its own record has further notes.", "HSE06": 0.02, "DD-r²SCAN": 0.06, "HISS": 0.02, "r²SCAN": 0.0}, {"member": "N_O–W_Hf", "note": "It lies on site 3 of O's 4 kinds (2 Hf and 2 Zr at a mean 2.19 Å in the crystal). -2 is never the stable charge. Its own record has further notes. DD-r²SCAN's, HISS's and r²SCAN's rest on an extended curve.", "DD-r²SCAN": 0.03, "HISS": 0.09}, {"member": "W_Hf–O_i", "note": "r²SCAN's rests on an extended curve.", "HSE06": 0.06, "r²SCAN": 0.0}, {"member": "F_O–W_Hf", "note": "It lies on site 2 of O's 4 kinds (2 Hf and 1 Zr at a mean 2.11 Å in the crystal). Its own record has further notes. HSE06's, DD-r²SCAN's, HISS's and r²SCAN's rest on an extended curve.", "DD-r²SCAN": 0.09}, {"member": "Mg_Hf–W_Hf", "r²SCAN": 0.07}, {"member": "Si_Hf–W_Hf", "note": "-2 is never the stable charge. DD-r²SCAN's and r²SCAN's rest on an extended curve.", "HSE06": 0.08, "DD-r²SCAN": 0.03, "HISS": 0.09}, {"member": "Sc_Hf–W_Hf", "note": "Its own record has further notes. HSE06's, DD-r²SCAN's, HISS's and r²SCAN's rest on an extended curve.", "HSE06": 0.06, "DD-r²SCAN": 0.01, "HISS": 0.04}, {"member": "Ga_Hf–W_Hf", "note": "Its own record has further notes. HSE06's, DD-r²SCAN's, HISS's and r²SCAN's rest on an extended curve.", "HSE06": 0.08, "DD-r²SCAN": 0.02, "HISS": 0.06}, {"member": "W_Hf–Y_Hf", "note": "Its own record has further notes. HSE06's, DD-r²SCAN's, HISS's and r²SCAN's rest on an extended curve.", "HSE06": 0.07, "DD-r²SCAN": 0.01, "HISS": 0.04}, {"member": "La_Hf–W_Hf", "note": "Its own record has further notes. HSE06's, DD-r²SCAN's and r²SCAN's rest on an extended curve.", "HSE06": 0.06, "DD-r²SCAN": 0.01, "HISS": 0.03}, {"member": "La_Zr–W_Hf", "note": "HSE06's, DD-r²SCAN's, HISS's and r²SCAN's rest on an extended curve.", "HSE06": 0.08, "DD-r²SCAN": 0.02, "HISS": 0.05}]}, {"quantity": "the classical barrier to capturing a hole, in eV, where the level is in the gap and the curves give one under 2.5", "methods_and_checks": ["DFT, in supercells of 120 to 224 sites, with the screened hybrid HSE06, r²SCAN with 1/ε∞ of exact exchange (DD-r²SCAN), the middle-range hybrid HISS and plain r²SCAN. Each has its own band edges and its own curves, along the line between the two charges' minima. A small v is a vacancy. These missed their lab check: half of 16 in HSE06 were 0.12 to 2.3 eV where the measured activation energy is under 0.09, so a high one doesn't show that the real capture is slow."], "members": [{"member": "W_Hf", "note": "-2 is never the stable charge. HSE06's is over 2.5."}, {"member": "W_Hf–v_Hf", "note": "-1 is never the stable charge. Its own record has further notes. HSE06's, DD-r²SCAN's, HISS's and r²SCAN's rest on an extended curve.", "HSE06": 0.0, "DD-r²SCAN": 0.03, "HISS": 0.03, "r²SCAN": 0.06}, {"member": "W_Hf–v_O", "note": "It lies on site 1 of O's 4 kinds (1 Hf and 2 Zr at a mean 2.11 Å in the crystal). -1 is never the stable charge. Its own record has further notes. HSE06's is over 2.5."}, {"member": "N_O–W_Hf", "note": "It lies on site 3 of O's 4 kinds (2 Hf and 2 Zr at a mean 2.19 Å in the crystal). -2 is never the stable charge. Its own record has further notes. HSE06's is over 2.5."}, {"member": "W_Hf–O_i", "note": "HSE06's is over 2.5. r²SCAN's rests on an extended curve."}, {"member": "F_O–W_Hf", "note": "It lies on site 2 of O's 4 kinds (2 Hf and 1 Zr at a mean 2.11 Å in the crystal). Its own record has further notes. HSE06's is over 2.5."}, {"member": "Mg_Hf–W_Hf", "note": "HSE06's is over 2.5. r²SCAN's rests on an extended curve."}, {"member": "Si_Hf–W_Hf", "note": "-2 is never the stable charge. HSE06's is over 2.5."}, {"member": "Sc_Hf–W_Hf", "note": "Its own record has further notes. HSE06's is over 2.5."}, {"member": "Ga_Hf–W_Hf", "note": "Its own record has further notes. HSE06's is over 2.5."}, {"member": "W_Hf–Y_Hf", "note": "Its own record has further notes. HSE06's is over 2.5."}, {"member": "La_Hf–W_Hf", "note": "Its own record has further notes. HSE06's is over 2.5."}, {"member": "La_Zr–W_Hf", "note": "HSE06's is over 2.5."}]}]}